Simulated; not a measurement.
{"material": "amorphous Cu₆₄Y₂₃Ti₁₃", "nominal_atomic_percent": {"Cu": 64.0, "Ti": 13.0, "Y": 23.0}, "how_its_cells_were_made": "The learned potential PET-MAD-S 1.6 cooled 6 melts of about 100 atoms (starting temperature 1600 to 1800 K) at 12 to 14 K/ps, with its pressure corrected to DFT's, to 45% of their starting temperature, and then to 300 K in a few ps. VASP, in r²SCAN at one k-point, without spin, then relaxed each glass's atoms and volume at 0 K. So fast a quench leaves more disorder than a real glass has, and the composition may really crystallise or unmix.", "cell": "Number 2 of 6. One cell's values scatter about the glass's.", "atoms_in_the_cell": {"Cu": 65, "Ti": 13, "Y": 23}, "structure": {"method": "A learned potential's quench, relaxed in r²SCAN by VASP.", "cubic_cell_side_angstrom": 11.926, "positions_angstrom": {"Cu": [[5.42, 1.47, 2.03], [6.76, 1.46, 9.36], [11.2, 0.92, 11.35], [9.76, 11.86, 5.12], [7.72, 2.8, 2.4], [8.53, 8.28, 0.16], [10.45, 11.2, 9.47], [6.75, 10.01, 1.29], [8.89, 1.1, 10.46], [5.16, 10.88, 9.38], [9.51, 4.71, 8.23], [3.32, 9.47, 8.3], [7.55, 4.45, 4.31], [5.64, 8.71, 3.17], [2.19, 9.21, 0.5], [5.92, 6.28, 11.78], [9.81, 6.12, 0.54], [5.11, 4.17, 5.03], [4.52, 3.98, 0.21], [9.17, 2.58, 4.66], [9.93, 8.4, 2.27], [10.9, 6.71, 9.46], [2.06, 10.29, 6.23], [3.13, 0.25, 3.1], [3.94, 0.3, 5.31], [3.71, 4.61, 9.26], [2.94, 7.91, 6.37], [11.6, 11.32, 6.76], [5.72, 0.72, 7.37], [6.7, 11.73, 11.32], [1.72, 7.24, 2.04], [2.73, 4.51, 1.92], [1.99, 3.73, 11.48], [11.37, 1.78, 5.57], [8.1, 3.38, 9.88], [10.19, 7.44, 7.34], [7.6, 0.4, 1.87], [5.41, 11.17, 3.29], [3.93, 5.46, 6.8], [7.19, 8.7, 8.36], [8.94, 7.24, 4.49], [3.87, 2.54, 3.81], [0.96, 3.6, 5.84], [1.75, 1.09, 11.43], [11.86, 4.06, 3.54], [1.69, 0.82, 6.09], [4.39, 6.48, 2.42], [8.0, 6.42, 7.06], [11.51, 3.39, 7.77], [2.69, 11.12, 10.03], [9.39, 8.92, 9.73], [3.38, 11.89, 7.77], [3.79, 9.01, 10.59], [7.93, 8.61, 6.14], [10.58, 10.69, 2.89], [7.89, 4.51, 0.3], [1.58, 3.53, 9.18], [0.58, 10.78, 11.18], [5.93, 4.32, 10.28], [7.7, 11.24, 6.49], [4.8, 8.38, 0.92], [9.38, 2.07, 0.71], [10.89, 6.39, 3.02], [0.8, 5.7, 10.56], [0.49, 9.36, 2.28]], "Ti": [[6.37, 8.96, 10.88], [5.48, 4.08, 2.51], [0.47, 11.49, 4.34], [9.66, 9.96, 7.36], [0.39, 5.3, 1.25], [0.87, 0.02, 1.71], [1.34, 2.08, 3.63], [10.5, 1.35, 2.94], [0.22, 2.58, 1.12], [9.79, 4.17, 2.17], [3.07, 2.16, 1.35], [7.74, 10.97, 9.15], [6.82, 2.31, 0.01]], "Y": [[3.48, 2.75, 6.81], [4.9, 7.1, 8.68], [2.41, 5.61, 4.4], [1.21, 5.87, 7.74], [11.57, 8.12, 11.77], [6.6, 1.49, 4.71], [0.73, 0.93, 8.81], [3.13, 6.44, 11.64], [2.99, 9.3, 3.58], [0.55, 9.19, 8.59], [10.71, 3.77, 10.64], [10.18, 5.0, 5.58], [9.27, 1.49, 7.57], [7.44, 6.68, 2.16], [4.11, 1.84, 10.1], [5.24, 9.99, 6.3], [4.19, 11.18, 0.56], [9.46, 10.85, 0.26], [8.08, 10.03, 3.81], [5.88, 6.74, 5.17], [6.68, 3.95, 7.47], [8.15, 6.38, 9.96], [11.62, 8.52, 5.01]]}}, "density": {"method": "The volume that VASP's r²SCAN gave after the learned potential's quench.", "known_error": "Against 31 measured amorphous metals it was 3% high on average, and its root-mean-square error in a change was 9%.", "g_per_cm3": 6.66}, "resistivity": {"method": "Calculated by the Kubo–Greenwood formula, in r²SCAN without spin, by our plane-wave PAW DFT code, at 500 eV on a shifted 3×3×3 mesh. The formula's delta function is broadened to a half-width of 0.1 eV at 1/e of its height. The conductivity is averaged over the axes. The structure is VASP's relaxed one, with no thermal motion, so the temperature enters only by the Fermi function. Spin–orbit coupling, localisation beyond the cell, and a real sample's impurities, voids and surfaces are left out.", "known_error": "It narrowly missed our bar on 93 measured amorphous metals with under 40% of Mn, Fe and Co. It was about 10% low on average, and the root-mean-square error of the logarithm was 26% (32% among films), against 53% for one constant. By a split made afterwards, the 71 that are based on transition metals give 21% against 28%, with 83% of clearly different pairs in the right order, where our bar is 85%. All ten that measure over 300 µΩ cm came out at 0.4 to 0.7 of that. Only one of the 93 held nitrogen, and none was a boride or phosphide of an early transition metal.", "at_300_k_microohm_cm": 159.0, "at_other_broadenings_microohm_cm": {"0.05 eV": 163.0, "0.2 eV": 159.0, "0.4 eV": 158.0}, "notes_on_the_results": {"cautions": ["Among the checked alloys that were calculated at 100 to 200 µΩ cm, one constant did as well as this method (22%), so a small difference from another such alloy may not be real."]}}, "density_of_states": {"method": "Our sums over the same levels, in r²SCAN without spin, by our plane-wave PAW DFT code, each broadened by exp(−x²/s²) with s = 0.15 eV, and counting both spins.", "known_error": "It wasn't checked against measurements. A measured Sommerfeld coefficient is larger than the bare one, by the electrons' coupling to vibrations and spins.", "at_the_fermi_level_per_ev_and_atom": 0.7}, "run_times": ["r²SCAN ground state and Kubo–Greenwood sums in our DFT code (101 atoms): 342 s on 16 vCPUs (AMD EPYC)."]}